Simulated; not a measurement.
{"material": "amorphous Ti₀.₉Sc₀.₁O₁.₉₅ on GaAs", "family": "amorphous insulators on silicon, germanium and other cubic channels", "design": {"channel": "GaAs", "host": "Ti", "guest": "Sc", "share": 0.1, "nitrogen": 0}, "what": "one periodic stack of amorphous Ti₀.₉Sc₀.₁O₁.₉₅ and GaAs(001), with two interfaces", "formula": "Ga48Sc4Ti40As40O98", "method": "A stack is periodic, with two abrupt interfaces on GaAs(001), and has no native oxide, interlayer, hydrogen or fixed charge. Both of the channel's faces end in Ga. The insulator has just enough extra anions to take the electrons of the faces' cut bonds. The insulator was melted and quenched between the faces by the learned potential PET-MAD, with every mass set to 25 u, under restraints that keep the channel whole, its back bonds free of anions, the anions apart and the film unpolarised. Then r²SCAN relaxed it for up to about eight steps at one k-point, with the channel's inner planes held, and lined up the two sides by the potentials at their atoms. The insulator's edges are medians over 6 cells of the glass alone, which PET-MAD quenched and r²SCAN relaxed. They are from PBE0 with 1/ε∞ of exact exchange, in one snapshot of PET-MAD's zero-point and 300 K vibrations. The channel's edges are HSE06's at r²SCAN's lattice, with the valence edge raised as spin–orbit coupling raises r²SCAN's. The code is our DFT code, but for the channel's lattice and spin–orbit shift and the glass's ε∞, which are VASP's.", "check_against_measurements": {"summary": "This method failed its check, against internal photoemission from one group on 12 channels and photoemission from seven groups on silicon. Between channels, a change in the insulator's conduction edge over the channel's valence edge was 0.68 eV off (root mean square), where 0.5 was allowed and predicting no change gives 0.70. A change of insulator was 0.69 eV off for electrons, against 0.64, and 0.87 for holes, against 0.92. Without silica, both were about twice as far off as predicting no change. Against internal photoemission, the conduction edges of insulators other than silica lay 0.5 eV too low on silicon, on average, and 0.5 eV too high on germanium. Barriers for holes were 0.7 eV too high on average, and Al₂O₃'s and HfO₂'s on silicon 0.9 to 2.3 eV too high. Nine of the alloy channels weren't compared, SiGe among them. The channel's gap, which the barrier for electrons subtracts, is unchecked, as are the density, the permittivity and the bonds.", "properties": {}}, "caveats": ["The potential feels no long-range field, and it sets where the ions near the interface end up, and so the interface's dipole. Melting eight pairs again in r²SCAN moved their mean barriers by up to 0.7 eV, and the standard errors leave that out.", "A stack has a gap if r²SCAN gives it over 0.3 eV at its one k-point. The others are averaged in, and the mean is unsound if they are the majority.", "By our own rule, a cell is partly crystallised if its cations' strongest Bragg peak is over half a perfect crystal's. Glassy ones have 0.15 to 0.4 of it, and some lie between.", "The hybrid's gaps of these glasses can miss those of real films by about 2 eV either way. Silica's is 9.9 eV against a measured 8.9 (Afanas'ev and Stesmans, 2000)."], "this_stack": {"electron_barrier_ev": 0.668, "hole_barrier_ev": 2.87, "r2scan_gap_at_one_k_point_ev": 0.977}, "mean_of_all_stacks": {"electron_barrier_ev": 0.654, "hole_barrier_ev": 2.881, "percent_with_a_gap": 100.0}, "partly_crystallised": false, "strongest_bragg_peak_of_the_cations": 0.405, "mean_atom_of_the_channel_faces": {"bonds_to_insulator_anions": 2.0, "bonds_to_insulator_cations": 0.188, "bonds_along_the_face": 0.0, "share_with_under_four_bonds": 0.0}, "largest_force_left_ev_angstrom": 0.439, "quench_ps": 13.8, "structure_from_learned_potential": {"lattice_angstrom": [[11.336, 0.0, 0.0], [0.0, 11.336, 0.0], [0.0, 0.0, 32.368]], "sites_fractional": [["Ga", 0.9676, 0.979, 0.4459], ["Ga", 0.2638, 0.2627, 0.4353], ["Ga", 0.9901, 0.486, 0.4322], ["Ga", 0.2711, 0.7723, 0.4412], ["Ga", 0.4826, 0.9667, 0.4375], ["Ga", 0.7581, 0.2853, 0.4445], ["Ga", 0.4797, 0.4918, 0.4337], ["Ga", 0.7524, 0.7681, 0.4382], ["As", 0.1267, 0.3725, 0.3919], ["As", 0.3784, 0.1203, 0.3964], ["As", 0.1173, 0.877, 0.4001], ["As", 0.3689, 0.6315, 0.3932], ["As", 0.624, 0.3781, 0.3947], ["As", 0.8671, 0.13, 0.4018], ["As", 0.6203, 0.8692, 0.3905], ["As", 0.8716, 0.6301, 0.3957], ["Ga", 0.9942, 0.2435, 0.352], ["Ga", 0.2448, 0.9995, 0.353], ["Ga", 0.0025, 0.7538, 0.3519], ["Ga", 0.251, 0.5029, 0.3496], ["Ga", 0.5004, 0.2478, 0.3512], ["Ga", 0.7498, 0.0033, 0.3524], ["Ga", 0.4978, 0.7455, 0.3486], ["Ga", 0.7483, 0.5021, 0.3507], ["As", 0.125, 0.125, 0.3065], ["As", 0.375, 0.375, 0.3065], ["As", 0.125, 0.625, 0.3065], ["As", 0.375, 0.875, 0.3065], ["As", 0.625, 0.125, 0.3065], ["As", 0.875, 0.375, 0.3065], ["As", 0.625, 0.625, 0.3065], ["As", 0.875, 0.875, 0.3065], ["Ga", 0.0, 0.0, 0.2627], ["Ga", 0.25, 0.25, 0.2627], ["Ga", 0.0, 0.5, 0.2627], ["Ga", 0.25, 0.75, 0.2627], ["Ga", 0.5, 0.0, 0.2627], ["Ga", 0.75, 0.25, 0.2627], ["Ga", 0.5, 0.5, 0.2627], ["Ga", 0.75, 0.75, 0.2627], ["As", 0.125, 0.375, 0.2189], ["As", 0.375, 0.125, 0.2189], ["As", 0.125, 0.875, 0.2189], ["As", 0.375, 0.625, 0.2189], ["As", 0.625, 0.375, 0.2189], ["As", 0.875, 0.125, 0.2189], ["As", 0.625, 0.875, 0.2189], ["As", 0.875, 0.625, 0.2189], ["Ga", 0.0, 0.25, 0.1751], ["Ga", 0.25, 0.0, 0.1751], ["Ga", 0.0, 0.75, 0.1751], ["Ga", 0.25, 0.5, 0.1751], ["Ga", 0.5, 0.25, 0.1751], ["Ga", 0.75, 0.0, 0.1751], ["Ga", 0.5, 0.75, 0.1751], ["Ga", 0.75, 0.5, 0.1751], ["As", 0.125, 0.125, 0.1313], ["As", 0.375, 0.375, 0.1313], ["As", 0.125, 0.625, 0.1313], ["As", 0.375, 0.875, 0.1313], ["As", 0.625, 0.125, 0.1313], ["As", 0.875, 0.375, 0.1313], ["As", 0.625, 0.625, 0.1313], ["As", 0.875, 0.875, 0.1313], ["Ga", 0.0014, 0.9974, 0.0861], ["Ga", 0.2531, 0.2519, 0.0877], ["Ga", 0.0043, 0.5007, 0.0876], ["Ga", 0.2494, 0.7525, 0.0854], ["Ga", 0.4998, 0.9998, 0.0874], ["Ga", 0.7463, 0.2508, 0.086], ["Ga", 0.5072, 0.5002, 0.086], ["Ga", 0.7522, 0.7454, 0.0879], ["As", 0.1366, 0.3854, 0.0451], ["As", 0.3876, 0.1369, 0.0441], ["As", 0.1303, 0.8844, 0.0375], ["As", 0.3868, 0.6331, 0.0454], ["As", 0.6362, 0.3803, 0.0378], ["As", 0.8667, 0.1179, 0.0439], ["As", 0.6214, 0.8647, 0.0466], ["As", 0.8855, 0.6299, 0.0422], ["Ga", 0.008, 0.2468, 0.0111], ["Ga", 0.2382, 0.0488, 0.0003], ["Ga", 0.9787, 0.7774, 0.9959], ["Ga", 0.2905, 0.4941, 0.0009], ["Ga", 0.4882, 0.2801, 0.9936], ["Ga", 0.7527, 0.9695, 0.0027], ["Ga", 0.4978, 0.7569, 0.9953], ["Ga", 0.8005, 0.4776, 0.9982], ["O", 0.8081, 0.5119, 0.9411], ["Ti", 0.1894, 0.4347, 0.8689], ["Ti", 0.9422, 0.0081, 0.5433], ["O", 0.0297, 0.0087, 0.4976], ["O", 0.3265, 0.6247, 0.6219], ["Ti", 0.7664, 0.8793, 0.9186], ["Sc", 0.474, 0.0206, 0.9389], ["Sc", 0.9261, 0.6302, 0.8962], ["O", 0.1578, 0.9369, 0.6074], ["O", 0.8873, 0.3169, 0.5414], ["O", 0.019, 0.4681, 0.9027], ["O", 0.4279, 0.0242, 0.8783], ["O", 0.605, 0.4264, 0.9178], ["O", 0.9641, 0.3461, 0.6206], ["O", 0.5681, 0.6276, 0.8712], ["Ti", 0.1565, 0.3142, 0.7754], ["O", 0.5792, 0.5815, 0.6371], ["Ti", 0.9617, 0.9388, 0.8415], ["Ti", 0.9145, 0.3694, 0.9238], ["O", 0.4434, 0.2099, 0.7862], ["O", 0.2975, 0.0836, 0.9481], ["O", 0.2875, 0.401, 0.762], ["Ti", 0.6977, 0.9352, 0.5049], ["O", 0.0347, 0.7097, 0.9471], ["Ti", 0.6068, 0.3042, 0.5423], ["Ti", 0.4987, 0.1109, 0.8318], ["O", 0.2067, 0.3199, 0.9104], ["O", 0.3924, 0.8479, 0.592], ["O", 0.4744, 0.3769, 0.6468], ["Ti", 0.856, 0.1424, 0.8827], ["O", 0.5298, 0.2686, 0.8529], ["O", 0.1938, 0.9763, 0.6891], ["Ti", 0.9683, 0.5023, 0.7326], ["O", 0.4206, 0.5825, 0.7946], ["O", 0.3281, 0.4248, 0.8469], ["Ti", 0.6491, 0.5844, 0.9193], ["O", 0.7756, 0.7186, 0.9148], ["O", 0.5294, 0.8079, 0.7959], ["O", 0.8332, 0.8923, 0.4635], ["O", 0.7746, 0.5502, 0.5141], ["O", 0.1778, 0.6171, 0.8804], ["Ti", 0.0891, 0.0164, 0.65], ["Ti", 0.4397, 0.6385, 0.6583], ["Ti", 0.2436, 0.7932, 0.603], ["O", 0.923, 0.6202, 0.7665], ["O", 0.6934, 0.1235, 0.8837], ["O", 0.7743, 0.5079, 0.619], ["O", 0.2481, 0.4741, 0.5336], ["O", 0.8612, 0.8735, 0.9755], ["O", 0.3709, 0.3752, 0.9791], ["O", 0.6985, 0.7982, 0.6312], ["Ti", 0.559, 0.6416, 0.8163], ["O", 0.8822, 0.3859, 0.4596], ["O", 0.622, 0.9222, 0.5569], ["O", 0.5643, 0.6923, 0.563], ["O", 0.7023, 0.6025, 0.7058], ["O", 0.7143, 0.7092, 0.8052], ["O", 0.0491, 0.3483, 0.7335], ["O", 0.078, 0.18, 0.6642], ["Ti", 0.8698, 0.2498, 0.5893], ["O", 0.5135, 0.4002, 0.7339], ["Ti", 0.0686, 0.3342, 0.6717], ["O", 0.0997, 0.5479, 0.6287], ["O", 0.2189, 0.3914, 0.6719], ["Ti", 0.2682, 0.9642, 0.8623], ["O", 0.6091, 0.0282, 0.807], ["O", 0.6964, 0.2676, 0.5948], ["O", 0.1072, 0.367, 0.8251], ["O", 0.6759, 0.2848, 0.4936], ["Ti", 0.9015, 0.4617, 0.5145], ["O", 0.2181, 0.6759, 0.4826], ["O", 0.3579, 0.558, 0.6991], ["O", 0.5993, 0.4504, 0.5633], ["O", 0.6315, 0.5009, 0.796], ["O", 0.1671, 0.7168, 0.5636], ["O", 0.2054, 0.7571, 0.6633], ["Ti", 0.7995, 0.5676, 0.799], ["Ti", 0.163, 0.1764, 0.9239], ["O", 0.4417, 0.7934, 0.6726], ["O", 0.1985, 0.1628, 0.7684], ["O", 0.3564, 0.0188, 0.8081], ["Ti", 0.7304, 0.637, 0.652], ["O", 0.9786, 0.5349, 0.561], ["O", 0.0299, 0.5358, 0.4858], ["Ti", 0.327, 0.3486, 0.5109], ["O", 0.9316, 0.1057, 0.8371], ["O", 0.5951, 0.013, 0.4762], ["O", 0.4498, 0.275, 0.5378], ["O", 0.5439, 0.1989, 0.947], ["Ti", 0.305, 0.8574, 0.6984], ["O", 0.9896, 0.7682, 0.8604], ["O", 0.5294, 0.5504, 0.4833], ["O", 0.1122, 0.1515, 0.9822], ["O", 0.1261, 0.5752, 0.7186], ["O", 0.2246, 0.2448, 0.491], ["O", 0.1779, 0.0877, 0.877], ["O", 0.6643, 0.9658, 0.9523], ["Ti", 0.6271, 0.6156, 0.518], ["O", 0.5781, 0.6497, 0.9623], ["O", 0.8009, 0.0505, 0.5248], ["O", 0.9451, 0.9376, 0.6549], ["Ti", 0.3892, 0.3682, 0.6947], ["Ti", 0.1461, 0.7457, 0.839], ["O", 0.985, 0.214, 0.917], ["Ti", 0.3857, 0.8664, 0.7848], ["O", 0.8949, 0.685, 0.6375], ["Ti", 0.9465, 0.5225, 0.6156], ["O", 0.8437, 0.9059, 0.8064], ["O", 0.6891, 0.3748, 0.6772], ["Ti", 0.1999, 0.5843, 0.6681], ["O", 0.6741, 0.8796, 0.8702], ["Sc", 0.2712, 0.5901, 0.7608], ["Ti", 0.5535, 0.8242, 0.5909], ["O", 0.3769, 0.8732, 0.4619], ["Ti", 0.1524, 0.5995, 0.523], ["O", 0.2615, 0.6098, 0.9617], ["Ti", 0.6734, 0.4488, 0.7257], ["O", 0.308, 0.8084, 0.8298], ["O", 0.8883, 0.9725, 0.8963], ["O", 0.8142, 0.4325, 0.7548], ["O", 0.7943, 0.3076, 0.8924], ["O", 0.3904, 0.9685, 0.7338], ["Ti", 0.1878, 0.7051, 0.928], ["O", 0.4279, 0.8794, 0.9694], ["O", 0.1478, 0.6415, 0.8002], ["Ti", 0.6243, 0.4085, 0.6247], ["O", 0.3681, 0.2141, 0.7057], ["O", 0.9414, 0.4757, 0.6797], ["O", 0.1189, 0.9176, 0.8261], ["Sc", 0.4536, 0.3957, 0.8009], ["O", 0.9545, 0.1132, 0.5881], ["O", 0.9012, 0.8663, 0.5697], ["Ti", 0.621, 0.2732, 0.9002], ["O", 0.2971, 0.7709, 0.746], ["O", 0.6713, 0.7585, 0.4901], ["O", 0.2244, 0.8477, 0.9006], ["O", 0.9102, 0.3539, 0.9829], ["Ti", 0.8639, 0.8378, 0.6222], ["Ti", 0.3463, 0.1228, 0.7519], ["O", 0.3737, 0.3822, 0.4562], ["O", 0.8473, 0.545, 0.8493], ["Ti", 0.687, 0.8794, 0.8164]]}, "structure_after_r2scan": {"lattice_angstrom": [[11.336, 0.0, 0.0], [0.0, 11.336, 0.0], [0.0, 0.0, 32.368]], "sites_fractional": [["Ga", 0.9688, 0.9818, 0.4442], ["Ga", 0.2614, 0.26, 0.4333], ["Ga", 0.9894, 0.4852, 0.4337], ["Ga", 0.2705, 0.7689, 0.4414], ["Ga", 0.4804, 0.9669, 0.4361], ["Ga", 0.7579, 0.285, 0.445], ["Ga", 0.4783, 0.4843, 0.4316], ["Ga", 0.7564, 0.7747, 0.4328], ["As", 0.1245, 0.3734, 0.392], ["As", 0.3768, 0.1192, 0.3952], ["As", 0.1173, 0.8752, 0.4], ["As", 0.3681, 0.6289, 0.3932], ["As", 0.6252, 0.3744, 0.3936], ["As", 0.8673, 0.1321, 0.4013], ["As", 0.6183, 0.8731, 0.3882], ["As", 0.8733, 0.6282, 0.3952], ["Ga", 0.9939, 0.244, 0.3515], ["Ga", 0.2438, 0.9972, 0.3524], ["Ga", 0.0029, 0.7527, 0.3514], ["Ga", 0.2497, 0.502, 0.3493], ["Ga", 0.4999, 0.2465, 0.3505], ["Ga", 0.7512, 0.0056, 0.3515], ["Ga", 0.4959, 0.7438, 0.3482], ["Ga", 0.7484, 0.5012, 0.3502], ["As", 0.125, 0.125, 0.3065], ["As", 0.375, 0.375, 0.3065], ["As", 0.125, 0.625, 0.3065], ["As", 0.375, 0.875, 0.3065], ["As", 0.625, 0.125, 0.3065], ["As", 0.875, 0.375, 0.3065], ["As", 0.625, 0.625, 0.3065], ["As", 0.875, 0.875, 0.3065], ["Ga", 0.0, 0.0, 0.2627], ["Ga", 0.25, 0.25, 0.2627], ["Ga", 0.0, 0.5, 0.2627], ["Ga", 0.25, 0.75, 0.2627], ["Ga", 0.5, 0.0, 0.2627], ["Ga", 0.75, 0.25, 0.2627], ["Ga", 0.5, 0.5, 0.2627], ["Ga", 0.75, 0.75, 0.2627], ["As", 0.125, 0.375, 0.2189], ["As", 0.375, 0.125, 0.2189], ["As", 0.125, 0.875, 0.2189], ["As", 0.375, 0.625, 0.2189], ["As", 0.625, 0.375, 0.2189], ["As", 0.875, 0.125, 0.2189], ["As", 0.625, 0.875, 0.2189], ["As", 0.875, 0.625, 0.2189], ["Ga", 0.0, 0.25, 0.1751], ["Ga", 0.25, 0.0, 0.1751], ["Ga", 0.0, 0.75, 0.1751], ["Ga", 0.25, 0.5, 0.1751], ["Ga", 0.5, 0.25, 0.1751], ["Ga", 0.75, 0.0, 0.1751], ["Ga", 0.5, 0.75, 0.1751], ["Ga", 0.75, 0.5, 0.1751], ["As", 0.125, 0.125, 0.1313], ["As", 0.375, 0.375, 0.1313], ["As", 0.125, 0.625, 0.1313], ["As", 0.375, 0.875, 0.1313], ["As", 0.625, 0.125, 0.1313], ["As", 0.875, 0.375, 0.1313], ["As", 0.625, 0.625, 0.1313], ["As", 0.875, 0.875, 0.1313], ["Ga", 0.0019, 0.9951, 0.0865], ["Ga", 0.2529, 0.2515, 0.0878], ["Ga", 0.0048, 0.4995, 0.0876], ["Ga", 0.2487, 0.7516, 0.0859], ["Ga", 0.5003, 0.999, 0.0878], ["Ga", 0.747, 0.249, 0.0865], ["Ga", 0.5078, 0.4985, 0.0864], ["Ga", 0.7525, 0.7442, 0.088], ["As", 0.1358, 0.3829, 0.0442], ["As", 0.3828, 0.131, 0.0437], ["As", 0.1272, 0.8793, 0.0371], ["As", 0.3829, 0.6284, 0.0459], ["As", 0.6335, 0.375, 0.0382], ["As", 0.8652, 0.1127, 0.0442], ["As", 0.62, 0.863, 0.0468], ["As", 0.8817, 0.6238, 0.0421], ["Ga", 0.0071, 0.2407, 0.0123], ["Ga", 0.2323, 0.0434, 0.9998], ["Ga", 0.9749, 0.7694, 0.9963], ["Ga", 0.29, 0.488, 0.0006], ["Ga", 0.4827, 0.273, 0.9955], ["Ga", 0.7518, 0.9657, 0.0021], ["Ga", 0.4943, 0.7526, 0.9976], ["Ga", 0.7974, 0.4689, 0.9984], ["O", 0.8049, 0.5003, 0.9409], ["Ti", 0.178, 0.4232, 0.8667], ["Ti", 0.9374, 0.0077, 0.541], ["O", 0.0278, 0.0126, 0.4962], ["O", 0.3307, 0.6016, 0.6263], ["Ti", 0.763, 0.8668, 0.9199], ["Sc", 0.4724, 0.0128, 0.9402], ["Sc", 0.9263, 0.6143, 0.8979], ["O", 0.178, 0.9181, 0.6128], ["O", 0.8863, 0.3156, 0.5434], ["O", 0.012, 0.4489, 0.9032], ["O", 0.4299, 0.0142, 0.8791], ["O", 0.596, 0.4233, 0.9214], ["O", 0.952, 0.3339, 0.6262], ["O", 0.5588, 0.6262, 0.8767], ["Ti", 0.1557, 0.3019, 0.7717], ["O", 0.5867, 0.5871, 0.6307], ["Ti", 0.9565, 0.9234, 0.8415], ["Ti", 0.906, 0.3523, 0.9246], ["O", 0.4577, 0.1907, 0.7907], ["O", 0.2924, 0.0746, 0.9472], ["O", 0.2925, 0.3842, 0.7604], ["Ti", 0.6959, 0.9345, 0.5023], ["O", 0.0319, 0.6963, 0.9484], ["Ti", 0.6031, 0.2844, 0.5425], ["Ti", 0.5278, 0.0994, 0.8395], ["O", 0.198, 0.3044, 0.9067], ["O", 0.4063, 0.8247, 0.5956], ["O", 0.4782, 0.4012, 0.6539], ["Ti", 0.8429, 0.1278, 0.8809], ["O", 0.5186, 0.2729, 0.8566], ["O", 0.1834, 0.9495, 0.6954], ["Ti", 0.9606, 0.4921, 0.7336], ["O", 0.4212, 0.5653, 0.797], ["O", 0.3165, 0.4159, 0.8455], ["Ti", 0.6468, 0.5825, 0.9225], ["O", 0.7743, 0.7055, 0.915], ["O", 0.5268, 0.7884, 0.7981], ["O", 0.8345, 0.895, 0.4608], ["O", 0.7761, 0.5494, 0.5185], ["O", 0.1626, 0.6041, 0.8813], ["Ti", 0.0997, 0.9962, 0.6523], ["Ti", 0.4475, 0.6083, 0.6617], ["Ti", 0.2574, 0.7696, 0.6074], ["O", 0.9138, 0.6064, 0.7682], ["O", 0.6645, 0.1135, 0.8741], ["O", 0.7741, 0.4957, 0.6169], ["O", 0.2521, 0.4645, 0.5321], ["O", 0.8568, 0.8648, 0.9744], ["O", 0.3701, 0.3698, 0.978], ["O", 0.7072, 0.7877, 0.6286], ["Ti", 0.5557, 0.6248, 0.8213], ["O", 0.8795, 0.3878, 0.4609], ["O", 0.6245, 0.9078, 0.5545], ["O", 0.5634, 0.6773, 0.5571], ["O", 0.6843, 0.5835, 0.7025], ["O", 0.7099, 0.69, 0.8067], ["O", 0.0484, 0.332, 0.7281], ["O", 0.0995, 0.1657, 0.6602], ["Ti", 0.8634, 0.2428, 0.5907], ["O", 0.5256, 0.3855, 0.7384], ["Ti", 0.0836, 0.317, 0.6695], ["O", 0.0997, 0.5013, 0.636], ["O", 0.2344, 0.3718, 0.6744], ["Ti", 0.2674, 0.953, 0.862], ["O", 0.6049, 0.0038, 0.8043], ["O", 0.6936, 0.252, 0.594], ["O", 0.1011, 0.3609, 0.8197], ["O", 0.6752, 0.2809, 0.4941], ["Ti", 0.9028, 0.4588, 0.5168], ["O", 0.2191, 0.6737, 0.4838], ["O", 0.3565, 0.5434, 0.7047], ["O", 0.5845, 0.4271, 0.5669], ["O", 0.6273, 0.4808, 0.8083], ["O", 0.1764, 0.6984, 0.5681], ["O", 0.2036, 0.733, 0.6654], ["Ti", 0.7933, 0.5479, 0.8013], ["Ti", 0.1563, 0.1628, 0.9228], ["O", 0.4371, 0.7635, 0.677], ["O", 0.2061, 0.1528, 0.7689], ["O", 0.3489, 0.9997, 0.8093], ["Ti", 0.7365, 0.6254, 0.651], ["O", 0.987, 0.5261, 0.5634], ["O", 0.0317, 0.5306, 0.4875], ["Ti", 0.3271, 0.3362, 0.5091], ["O", 0.919, 0.0965, 0.8363], ["O", 0.5924, 0.0144, 0.4749], ["O", 0.4474, 0.2547, 0.535], ["O", 0.5413, 0.1909, 0.9487], ["Ti", 0.3054, 0.8378, 0.7019], ["O", 0.9838, 0.7599, 0.8621], ["O", 0.5393, 0.541, 0.4795], ["O", 0.106, 0.1451, 0.9806], ["O", 0.1256, 0.5538, 0.7212], ["O", 0.2218, 0.2375, 0.4888], ["O", 0.1698, 0.0705, 0.8766], ["O", 0.6632, 0.9633, 0.9511], ["Ti", 0.6336, 0.6221, 0.511], ["O", 0.5838, 0.6467, 0.9665], ["O", 0.7951, 0.0504, 0.5228], ["O", 0.9498, 0.9262, 0.6518], ["Ti", 0.3933, 0.3567, 0.7013], ["Ti", 0.1406, 0.734, 0.84], ["O", 0.9734, 0.1985, 0.9142], ["Ti", 0.3845, 0.8519, 0.7873], ["O", 0.9003, 0.6743, 0.6331], ["Ti", 0.9471, 0.5098, 0.6173], ["O", 0.8419, 0.8887, 0.806], ["O", 0.6953, 0.3493, 0.6736], ["Ti", 0.2035, 0.5639, 0.6718], ["O", 0.671, 0.8659, 0.8707], ["Sc", 0.271, 0.5736, 0.7645], ["Ti", 0.5649, 0.8033, 0.5888], ["O", 0.3775, 0.8707, 0.4605], ["Ti", 0.158, 0.591, 0.5237], ["O", 0.267, 0.6025, 0.96], ["Ti", 0.6782, 0.4249, 0.7208], ["O", 0.303, 0.7911, 0.831], ["O", 0.8776, 0.9651, 0.8955], ["O", 0.8082, 0.418, 0.7559], ["O", 0.7778, 0.287, 0.8958], ["O", 0.3901, 0.9524, 0.735], ["Ti", 0.1845, 0.6943, 0.9285], ["O", 0.4269, 0.8711, 0.969], ["O", 0.1418, 0.6282, 0.8017], ["Ti", 0.6223, 0.4079, 0.6226], ["O", 0.3842, 0.2, 0.7099], ["O", 0.9142, 0.4986, 0.6828], ["O", 0.113, 0.9042, 0.8258], ["Sc", 0.4605, 0.3795, 0.8048], ["O", 0.9494, 0.109, 0.586], ["O", 0.9042, 0.8618, 0.5661], ["Ti", 0.6074, 0.2764, 0.9035], ["O", 0.2951, 0.7543, 0.749], ["O", 0.6725, 0.7609, 0.4838], ["O", 0.2208, 0.8353, 0.9003], ["O", 0.9061, 0.343, 0.9828], ["Ti", 0.8704, 0.8283, 0.6185], ["Ti", 0.3579, 0.1085, 0.7568], ["O", 0.3738, 0.3746, 0.4549], ["O", 0.8498, 0.5284, 0.8507], ["Ti", 0.6832, 0.8615, 0.8168]]}, "definitions": "The barrier for holes is the channel's valence edge less the insulator's, and that for electrons is the insulator's conduction edge less the channel's. By our own rule, the glass's valence edge passes over one filled level for every 20 anions, which in oxides usually puts it 0.2 to 0.7 eV under the highest, and with nitrogen can put it further. Its conduction edge passes over up to as many empty levels that are spread over fewer than ten atoms.", "run_times": ["r²SCAN and HSE06 on the channel's crystal in our DFT code (8 atoms): 46 s on 16 vCPUs (Intel Xeon).", "melt, quench and vibrations of the glass with PET-MAD, 6 runs (106 atoms): 1,578 to 1,669 s each on 4 vCPUs (AMD EPYC).", "r²SCAN relaxation of the glass in our DFT code, 6 runs (106 atoms): 140 to 824 s each on 16 vCPUs (AMD EPYC, Intel Xeon).", "levels of the glass in our DFT code, once with HSE06 and twice with dielectric-dependent PBE0, 6 runs (106 atoms): 296 to 1,146 s each on 16 vCPUs (AMD EPYC, Intel Xeon).", "melt and quench of the insulator on the channel with PET-MAD, 10 runs (230 atoms): 1,142 to 4,284 s each on 16 vCPUs (AMD EPYC).", "r²SCAN relaxation of the stack in our DFT code, 10 runs (230 atoms): 232 to 884 s each on 16 vCPUs (AMD EPYC, Intel Xeon)."]}